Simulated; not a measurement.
{"formula": "Ba3WO6", "space_group": "Fm-3m", "property": "core-level binding energy in X-ray photoemission", "of": {"line": "W 4f7/2"}, "method": {"name": "HSE06 without the valence electrons' spin–orbit coupling, with a core electron taken out of one atom in a supercell of 40 atoms, and the valence electrons relaxed (ΔSCF)", "program": "dft", "known_error": "In our tests without moments, this calculation in HSE06 put 15 measured lines of elements past Ti too low by 0.4 to 2.8 eV, so only differences between one element's crystals should be set against measurements."}, "notes": ["The hole leaves the supercell charged. The DFT code adds 0.55 eV for its periodic images, with the electrons' permittivity of 4.2 that it gives in r²SCAN.", "Counted from the valence band's top, an energy tells as much of that top as of the atom's charge, and a spectrum that is counted from the Fermi level would lie higher.", "The energies are the calculation's own, with no measured line to set their scale. In the supercell, the DFT code's search for a lower state of the electrons was off. Satellites, vibrations and surfaces are left out.", "The remaining notes are on the crystal's structure and ground state.", "A real form can lie above another if it is made at high pressure or temperature. DFT can also misrank two forms, as r²SCAN puts rutile above anatase, and hcp Co above bcc.", "In a wide-gap oxide of Ti, V, Nb, Ta, Mo or W, the gap in r²SCAN is typically 0 to 15% below the measured edge of absorption, by our tests."], "values": {"binding_energy_from_the_valence_band_top_eV": 32.38, "counted_from": "the valence band's top"}, "structure": {"cell": {"a": 8.853}, "sites": [["Ba", "4a", 0, 0, 0], ["Ba", "8c", 0.25, 0.25, 0.25], ["W", "4b", 0.5, 0.5, 0.5], ["O", "24e", 0.2831, 0, 0]], "relaxed_in": "r²SCAN", "starting_structure": "a calculated one from the Materials Project"}, "ground_state": {"method": "r²SCAN", "program": "dft", "energy_above_hull_meV_per_atom": 106, "magnetic_order": "none"}, "notes_on_the_results": {"notes": ["The same calculation in plain r²SCAN gives 33.35 eV. Part of that difference is the core's own, and alike in all of the element's crystals.", "The remaining notes are on the crystal's structure and ground state.", "The crystal lies 106 meV per atom above another structure of this formula, one built by analogy with a form of Sr₃WO₆, in space group P1."]}, "run_times": {"this_property": ["HSE06 single point (10 atoms, 32 k-points): 14 s on 16 vCPUs (AMD EPYC).", "r²SCAN DFPT permittivity and Born charges with their ground state (10 atoms, 4×4×4 k-mesh, 4×4×4 k-mesh for the field's response in a reduced basis): 1.9 min on 4 vCPUs (Intel Xeon).", "pydefect, image-charge correction: 2 s on 4 vCPUs (AMD EPYC).", "HSE06 ΔSCF core-level binding energy from a ground state and a spin-polarised core-hole run (40 atoms, 2×2×2 k-mesh): 6.5 min on 16 vCPUs (Intel Xeon).", "r²SCAN single point (10 atoms, 32 k-points): 2 s on 4 vCPUs (AMD EPYC).", "r²SCAN ΔSCF core-level binding energy from a ground state and a spin-polarised core-hole run (40 atoms, 2×2×2 k-mesh): 37 s on 16 vCPUs (AMD EPYC).", "Together these used 2.1 vCPU-hours."]}}